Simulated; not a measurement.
{"series": "Ions by the loss of NMe2 from BCl₃₋ₙ(NMe2)ₙ, in the gas", "what_changes": "the number of Cl ligands that NMe2 replaces, n", "about": "These values are gathered from the members' own records, and the series may have further members that aren't given here. A pair of members is compared in the methods that have both. The methods disagree on it if two put it in opposite orders, each by more than any stated margin, and it's otherwise too close to tell if one is within that margin. Signs are counted likewise. A percentage is null where the mean size is within the margin. Agreement between methods doesn't show that they're right.", "quantities": [{"quantity": "the threshold at 0 K of dissociative attachment, with the electron on what is lost, in eV", "methods_and_checks": ["A threshold is the least energy that an electron has to bring for the parts at rest, with no barrier or resonance calculated, and a negative one means that the step gives out energy. Single points in PySCF, in a triple-zeta basis with diffuse functions (quadruple zeta for CCSD(T)), on ωB97X-D3(BJ) structures, with a shared spin–orbit shift and, unless the value is vertical, zero-point energy. A member may never have been made. Each ion has the lowest form that any start reached. Other isomers weren't searched for, and may lie lower. Thresholds of attachment aren't checked against measurements."], "members": [{"member": "e⁻ + BCl2(NMe2) → BCl2 + NMe2⁻", "ωB97M-V": 4.96, "PBE0-D3(BJ)": 4.79, "r²SCAN-D4": 4.55, "B2GP-PLYP-D3(BJ)": 4.88, "CCSD(T)": 4.89}, {"member": "e⁻ + BCl(NMe2)2 → BCl(NMe2) + NMe2⁻", "ωB97M-V": 4.37, "PBE0-D3(BJ)": 4.16, "r²SCAN-D4": 3.95, "B2GP-PLYP-D3(BJ)": 4.24, "CCSD(T)": 4.27}], "agreement": {"margin": 0.05, "all methods": {"on_each_member's_sign": {"agree": 2, "disagree": 0}, "on_each_pair's_order": {"agree": 1, "disagree": 0}}, "PBE0-D3(BJ) against ωB97M-V": {"on_each_member's_sign": {"agree": 2, "disagree": 0}, "on_each_pair's_order": {"agree": 1, "disagree": 0}, "mean_difference": -0.19, "mean_absolute_difference_as_percent_of_the_mean_size": 4.1, "mean_absolute_difference_in_changes_between_members_as_percent_of_their_mean_size": 6.8}, "r²SCAN-D4 against ωB97M-V": {"on_each_member's_sign": {"agree": 2, "disagree": 0}, "on_each_pair's_order": {"agree": 1, "disagree": 0}, "mean_difference": -0.415, "mean_absolute_difference_as_percent_of_the_mean_size": 8.9, "mean_absolute_difference_in_changes_between_members_as_percent_of_their_mean_size": 1.7}, "B2GP-PLYP-D3(BJ) against ωB97M-V": {"on_each_member's_sign": {"agree": 2, "disagree": 0}, "on_each_pair's_order": {"agree": 1, "disagree": 0}, "mean_difference": -0.105, "mean_absolute_difference_as_percent_of_the_mean_size": 2.3, "mean_absolute_difference_in_changes_between_members_as_percent_of_their_mean_size": 8.5}, "CCSD(T) against ωB97M-V": {"on_each_member's_sign": {"agree": 2, "disagree": 0}, "on_each_pair's_order": {"agree": 1, "disagree": 0}, "mean_difference": -0.085, "mean_absolute_difference_as_percent_of_the_mean_size": 1.8, "mean_absolute_difference_in_changes_between_members_as_percent_of_their_mean_size": 5.1}}}, {"quantity": "the threshold at 0 K of dissociative ionisation, in eV", "methods_and_checks": ["A threshold is the least energy that an electron has to bring for the parts at rest, with no barrier or resonance calculated, and a negative one means that the step gives out energy. Single points in PySCF, in a triple-zeta basis with diffuse functions (quadruple zeta for CCSD(T)), on ωB97X-D3(BJ) structures, with a shared spin–orbit shift and, unless the value is vertical, zero-point energy. A member may never have been made. Each ion has the lowest form that any start reached. Other isomers weren't searched for, and may lie lower. The check that follows covers only the members that are marked as within it. On 16 measured thresholds of dissociative ionisation (of halomethanes, three hydrides and three carbonyls), ωB97M-V is off by a mean of 0.25 eV (2.1%), which passes the limit of 3% that was set beforehand, as do its trends."], "members": [{"member": "e⁻ + BCl2(NMe2) → BCl2⁺ + NMe2 + 2 e⁻", "ωB97M-V": 12.63, "PBE0-D3(BJ)": 12.63, "r²SCAN-D4": 12.44, "B2GP-PLYP-D3(BJ)": 12.65, "CCSD(T)": 12.74}, {"member": "e⁻ + BCl(NMe2)2 → BCl(NMe2)⁺ + NMe2 + 2 e⁻", "ωB97M-V": 11.1, "PBE0-D3(BJ)": 11.06, "r²SCAN-D4": 10.9, "B2GP-PLYP-D3(BJ)": 11.06, "CCSD(T)": 11.22}], "agreement": {"margin": 0.05, "all methods": {"on_each_member's_sign": {"agree": 2, "disagree": 0}, "on_each_pair's_order": {"agree": 1, "disagree": 0}}, "PBE0-D3(BJ) against ωB97M-V": {"on_each_member's_sign": {"agree": 2, "disagree": 0}, "on_each_pair's_order": {"agree": 1, "disagree": 0}, "mean_difference": -0.02, "mean_absolute_difference_as_percent_of_the_mean_size": 0.2, "mean_absolute_difference_in_changes_between_members_as_percent_of_their_mean_size": 2.6}, "r²SCAN-D4 against ωB97M-V": {"on_each_member's_sign": {"agree": 2, "disagree": 0}, "on_each_pair's_order": {"agree": 1, "disagree": 0}, "mean_difference": -0.195, "mean_absolute_difference_as_percent_of_the_mean_size": 1.6, "mean_absolute_difference_in_changes_between_members_as_percent_of_their_mean_size": 0.7}, "B2GP-PLYP-D3(BJ) against ωB97M-V": {"on_each_member's_sign": {"agree": 2, "disagree": 0}, "on_each_pair's_order": {"agree": 1, "disagree": 0}, "mean_difference": -0.01, "mean_absolute_difference_as_percent_of_the_mean_size": 0.3, "mean_absolute_difference_in_changes_between_members_as_percent_of_their_mean_size": 3.9}, "CCSD(T) against ωB97M-V": {"on_each_member's_sign": {"agree": 2, "disagree": 0}, "on_each_pair's_order": {"agree": 1, "disagree": 0}, "mean_difference": 0.115, "mean_absolute_difference_as_percent_of_the_mean_size": 1.0, "mean_absolute_difference_in_changes_between_members_as_percent_of_their_mean_size": 0.7}}}, {"quantity": "the threshold at 0 K of dissociative attachment, with the electron on what remains, in eV", "methods_and_checks": ["A threshold is the least energy that an electron has to bring for the parts at rest, with no barrier or resonance calculated, and a negative one means that the step gives out energy. Single points in PySCF, in a triple-zeta basis with diffuse functions (quadruple zeta for CCSD(T)), on ωB97X-D3(BJ) structures, with a shared spin–orbit shift and, unless the value is vertical, zero-point energy. A member may never have been made. Each ion has the lowest form that any start reached. Other isomers weren't searched for, and may lie lower. Thresholds of attachment aren't checked against measurements."], "members": [{"member": "e⁻ + BCl2(NMe2) → BCl2⁻ + NMe2", "ωB97M-V": 4.0, "PBE0-D3(BJ)": 4.02, "r²SCAN-D4": 3.87, "B2GP-PLYP-D3(BJ)": 4.12, "CCSD(T)": 3.97}, {"member": "e⁻ + BCl(NMe2)2 → BCl(NMe2)⁻ + NMe2", "ωB97M-V": 4.18, "PBE0-D3(BJ)": 4.17, "r²SCAN-D4": 4.01, "B2GP-PLYP-D3(BJ)": 4.27, "CCSD(T)": 4.18}], "agreement": {"margin": 0.05, "all methods": {"on_each_member's_sign": {"agree": 2, "disagree": 0}, "on_each_pair's_order": {"agree": 1, "disagree": 0}}, "PBE0-D3(BJ) against ωB97M-V": {"on_each_member's_sign": {"agree": 2, "disagree": 0}, "on_each_pair's_order": {"agree": 1, "disagree": 0}, "mean_difference": 0.005, "mean_absolute_difference_as_percent_of_the_mean_size": 0.4, "mean_absolute_difference_in_changes_between_members_as_percent_of_their_mean_size": 16.7}, "r²SCAN-D4 against ωB97M-V": {"on_each_member's_sign": {"agree": 2, "disagree": 0}, "on_each_pair's_order": {"agree": 1, "disagree": 0}, "mean_difference": -0.15, "mean_absolute_difference_as_percent_of_the_mean_size": 3.7, "mean_absolute_difference_in_changes_between_members_as_percent_of_their_mean_size": 22.2}, "B2GP-PLYP-D3(BJ) against ωB97M-V": {"on_each_member's_sign": {"agree": 2, "disagree": 0}, "on_each_pair's_order": {"agree": 1, "disagree": 0}, "mean_difference": 0.105, "mean_absolute_difference_as_percent_of_the_mean_size": 2.6, "mean_absolute_difference_in_changes_between_members_as_percent_of_their_mean_size": 16.7}, "CCSD(T) against ωB97M-V": {"on_each_member's_sign": {"agree": 2, "disagree": 0}, "on_each_pair's_order": {"agree": 1, "disagree": 0}, "mean_difference": -0.015, "mean_absolute_difference_as_percent_of_the_mean_size": 0.4, "mean_absolute_difference_in_changes_between_members_as_percent_of_their_mean_size": 16.7}}}]}